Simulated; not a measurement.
{"formula": "V4Mn2Zn3C3", "space_group": "C2/c", "property": "relaxed structure and formation energy", "method": {"name": "r²SCAN", "program": "dft", "known_error": "On magnetic metals in our tests, it missed measured formation enthalpies by 0.08 eV per atom and volumes by 2% on average. Its competing phases and elements may have used any of our builds. Put on one zero, their energies agreed within 0.13 meV per atom in nine of ten, but about one magnetic run in fifty ended in another state."}, "notes": ["A learned potential took the relaxation's first steps, and DFT finished it. No distortion of lower symmetry was looked for, except any that an order of spins or orbitals brings, so the crystal may be unstable against one.", "The hull is built from a list of measured and predicted phases of these elements, in the same method. Most of those were relaxed by a learned potential and then loosely by DFT, which in a few left the potential's cell as it was.", "In our tests the cohesive energies of 22 transition metals missed by 0.4 eV per atom on average, and a compound carries its elements' errors in proportion.", "The states at the Fermi level are averaged over about 0.1 eV.", "A label such as V1 counts that element's sites, in the structure's order.", "Our list of phases has no other structure of this formula, so none was compared.", "r²SCAN can give a metal moments that are too large, or that the real one lacks, and can choose the wrong order."], "caution": "Some of these results are doubtful; see the notes after them.", "values": {"formation_energy_eV_per_atom": -0.311, "energy_above_hull_meV_per_atom": 120, "cohesive_energy_eV_per_atom": 4.68, "band_gap_eV": 0.0, "states_at_fermi_level_per_eV_per_atom": 0.52, "unenhanced_sommerfeld_coefficient_mJ_per_K2_per_mol_of_atoms": 1.23, "density_g_per_cm3": 6.45, "volume_Å3_per_atom": 11.72, "magnetic_order": "ferromagnetic", "kind_of_order_is_decided_in_this_method": false, "net_moment_μB_per_formula_unit": 5.0, "dimensions_of_bonding": 3, "is_polar": false, "nearest_neighbours_Å": {"V–C": 1.98, "Mn–C": 2.02, "Mn–Zn": 2.67}, "neighbours": {"V1 and V2": "3 C at 1.98 to 1.99 Å, 3 Zn at 2.73 to 2.74 Å, 5 V at 2.75 to 2.91 Å and 4 Mn at 2.76 to 2.90 Å", "Mn": "3 C (2 at 2.02 and 1 at 2.03 Å), 3 Zn (2 at 2.67 and 1 at 2.68 Å), 8 V at 2.76 to 2.90 Å and 1 Mn at 2.80 Å", "Zn1 and Zn2": "2 Mn at 2.67 to 2.68 Å, 4 V at 2.73 to 2.74 Å and 6 Zn at 2.84 to 2.92 Å [anticuboctahedron]", "C1 and C2": "4 V at 1.98 to 1.99 Å and 2 Mn at 2.02 to 2.03 Å [CV₄Mn₂ octahedron, angles 87 to 94°]"}, "lowest_mixture_of_other_formulas": [{"formula": "V6C5", "space_group": "P3_112", "share_of_atoms": 0.55, "formation_energy_eV_per_atom": -0.662, "structure_is_from": "the Materials Project"}, {"formula": "MnZn2", "space_group": "P6_3/mmc", "share_of_atoms": 0.25, "formation_energy_eV_per_atom": -0.105, "structure_is_by_analogy": true}, {"formula": "VMn2Zn", "space_group": "P4/mmm", "share_of_atoms": 0.133, "formation_energy_eV_per_atom": -0.254, "structure_is_from": "our own calculations"}, {"formula": "MnZn3", "space_group": "Pm-3m", "share_of_atoms": 0.067, "formation_energy_eV_per_atom": -0.101, "structure_is_from": "the Materials Project"}], "energy_above_that_mixture_meV_per_atom": 120}, "structure": {"cell": {"a": 8.677, "b": 4.991, "c": 13.304, "beta": 102.59}, "sites": [["V", "8f", 0.1114, 0.0879, 0.0838], ["V", "8f", 0.224, 0.0814, 0.4162], ["Mn", "8f", 0.0528, 0.4175, 0.9128], ["Zn", "4e", 0, 0.9126, 0.25], ["Zn", "8f", 0.1639, 0.4197, 0.2506], ["C", "4c", 0.25, 0.25, 0], ["C", "8f", 0.0845, 0.2466, 0.5001]], "relaxed_in": "r²SCAN", "before_relaxation": {"source": "a calculated one from the Open Quantum Materials Database", "space_group": "C2/c", "cell": {"a": 8.695, "b": 5.005, "c": 13.187, "beta": 102.71}, "sites": [["V", "8f", 0.1123, 0.0851, 0.0849], ["V", "8f", 0.222, 0.0819, 0.415], ["Mn", "8f", 0.0553, 0.4177, 0.9197], ["Zn", "4e", 0, 0.8958, 0.25], ["Zn", "8f", 0.1559, 0.4285, 0.2502], ["C", "4c", 0.25, 0.25, 0], ["C", "8f", 0.0835, 0.2494, 0.5]]}}, "notes_on_the_results": {"notes": ["Through its 3 C, each V shares edges with 2 V and 1 Mn, and corners with 5 V (V–C–V 92 to 180°) and 4 Mn. Through its 3 C, Mn shares edges with 2 V and 1 Mn, and corners with 8 V and 1 Mn (Mn–C–Mn 180°). That count leaves out Zn.", "The formation energy is relative to bcc V, antiferromagnetic δ-Mn (lower in r²SCAN than its usual form), hcp Zn and graphite.", "The magnetic order is undecided, since the lowest states are too close to rank with confidence."]}, "run_times": {"relaxation_and_ground_state": ["The learned potential PET-OMat, first guess at the structure, which DFT may not use (24 atoms): 14 s on 4 vCPUs (AMD EPYC).", "r²SCAN single point, 2 runs (24 atoms, 36 k-points, spin-polarised): 57 to 79 s each on 4 vCPUs (Intel Xeon).", "r²SCAN single point, 20 runs: from 11 s (24 atoms, 120 k-points, light settings) to 2.5 min (24 atoms, 300 k-points, spin-polarised) on 16 vCPUs, summing to 17 min.", "r²SCAN relaxation, 6 runs (24 atoms, 7 steps): from 45 s (160 k-points) to 3.1 min (160 k-points, spin-polarised) on 16 vCPUs (Intel Xeon), summing to 13 min.", "r²SCAN single point with band energies (24 atoms, 300 k-points, bands at 233 k-points, spin-polarised): 2.3 min on 16 vCPUs (Intel Xeon).", "Together these used 8.9 vCPU-hours."]}}